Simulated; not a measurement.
{"material": "amorphous Y₀.₆Si₀.₄O₁.₂₄N₀.₃₁ on 4H-SiC", "family": "amorphous insulators on GaN and silicon carbide", "design": {"channel": "4H-SiC", "host": "Y", "guest": "Si", "share": 0.4, "nitrogen": 0.2}, "what": "one periodic stack of amorphous Y₀.₆Si₀.₄O₁.₂₄N₀.₃₁ and 4H-SiC(0001), with two interfaces", "formula": "Y24C120H24N14O59Si136", "method": "Quenched from the melt with the learned potential PET-MAD, and partly relaxed in r²SCAN with the channel's inner planes held. The barriers use this stack's line-up, HSE06 edges for the channel, and dielectric-dependent PBE0 edges for the vibrating glass. The channel is two mirrored halves, whose backs are capped with hydrogen and face each other across a gap.", "check_against_measurements": {"summary": "Barriers for holes were compared with 18 photoemission values from three groups, mostly of simple oxides on GaN. A change of insulator within one group's values was 0.63 eV off, against 1.03 eV for predicting no change, but among the metal oxides alone it was hardly better than predicting no change. Barriers for electrons failed the same check (1.6 eV off, no better than no change), and oxynitrides, the interface's own dipole and the other properties are unchecked.", "properties": {"barrier for holes": {"bar": "missed, with an error in a change of 0.63 eV, where 0.5 was allowed and predicting no change gives 1.03", "least_change_taken_as_resolved": "0.65 eV"}}, "failed": {"barrier for electrons": "an error in a change of 1.63 eV, against a bar of 0.50 and 1.60 for predicting no change"}}, "known_limit": "Against 12 measured cases on GaN and SiC, ten of this method's conduction edges were within about 0.8 eV, as often high as low. MgO's was about 3 eV too low, and that of an oxide of Al and Ti 1.5 eV too high. So a change in the barrier for electrons between insulators was no better than predicting none.", "caveats": ["By our own rule, a cell is partly crystallised if its cations' strongest Bragg peak is over half a perfect crystal's. Glassy ones have 0.15 to 0.4 of it, and some lie between.", "The hybrid's gaps of these glasses can miss those of real films by about 2 eV either way. Silica's is 9.9 eV against a measured 8.9 (Afanas'ev and Stesmans, 2000), and MgO's barriers on GaN are 2.3 eV for holes and 0.1 for electrons, against a measured 1.2 and 2.8 (Supardan and colleagues, 2019)."], "quench_ps": 13.8, "partly_crystallised": false, "strongest_bragg_peak_of_the_cations": 0.254, "barriers_ev": {"electrons": 0.827, "holes": 1.526}, "r2scan_gap_at_one_k_point_ev": 2.963, "largest_force_left_ev_angstrom": 0.032, "structure_from_learned_potential": {"lattice_angstrom": [[9.228, 5.328, 0.0], [-9.228, 5.328, 0.0], [0.0, 0.0, 45.601]], "sites_fractional": [["Si", 0.0023, 0.505, 0.6], ["Si", 0.1692, 0.836, 0.5994], ["Si", 0.0038, 0.0049, 0.5985], ["Si", 0.1648, 0.3368, 0.6012], ["Si", 0.333, 0.6677, 0.6014], ["Si", 0.3362, 0.1706, 0.6018], ["Si", 0.5022, 0.504, 0.6021], ["Si", 0.6723, 0.8401, 0.6026], ["Si", 0.5021, 0.004, 0.6022], ["Si", 0.6685, 0.3417, 0.6026], ["Si", 0.8369, 0.6725, 0.6004], ["Si", 0.8346, 0.1751, 0.6021], ["C", 0.1683, 0.67, 0.5867], ["C", 0.3359, 0.0032, 0.5878], ["C", 0.1696, 0.1712, 0.5872], ["C", 0.3348, 0.5019, 0.5876], ["C", 0.5035, 0.837, 0.5884], ["C", 0.5019, 0.3377, 0.5876], ["C", 0.6695, 0.6719, 0.5883], ["C", 0.8357, 0.0066, 0.5879], ["C", 0.6671, 0.172, 0.5883], ["C", 0.8352, 0.5057, 0.5877], ["C", 0.002, 0.8366, 0.5859], ["C", 0.9996, 0.3372, 0.5863], ["Si", 0.167, 0.6669, 0.5455], ["Si", 0.3342, 0.0008, 0.546], ["Si", 0.1676, 0.1679, 0.5457], ["Si", 0.3336, 0.5001, 0.5462], ["Si", 0.5009, 0.834, 0.5464], ["Si", 0.5002, 0.334, 0.5462], ["Si", 0.6667, 0.6674, 0.5462], ["Si", 0.8332, 0.0013, 0.546], ["Si", 0.6666, 0.1677, 0.5464], ["Si", 0.8332, 0.5006, 0.5459], ["Si", 0.0001, 0.8334, 0.545], ["Si", 0.9997, 0.3337, 0.5456], ["C", 0.1667, 0.5, 0.5321], ["C", 0.3333, 0.8333, 0.5321], ["C", 0.1667, 1.0, 0.5321], ["C", 0.3333, 0.3333, 0.5321], ["C", 0.5, 0.6667, 0.5321], ["C", 0.5, 0.1667, 0.5321], ["C", 0.6667, 0.5, 0.5321], ["C", 0.8333, 0.8333, 0.5321], ["C", 0.6667, 1.0, 0.5321], ["C", 0.8333, 0.3333, 0.5321], ["C", 0.0, 0.6667, 0.5321], ["C", 0.0, 0.1667, 0.5321], ["Si", 0.1667, 0.5, 0.4905], ["Si", 0.3333, 0.8333, 0.4905], ["Si", 0.1667, 1.0, 0.4905], ["Si", 0.3333, 0.3333, 0.4905], ["Si", 0.5, 0.6667, 0.4905], ["Si", 0.5, 0.1667, 0.4905], ["Si", 0.6667, 0.5, 0.4905], ["Si", 0.8333, 0.8333, 0.4905], ["Si", 0.6667, 1.0, 0.4905], ["Si", 0.8333, 0.3333, 0.4905], ["Si", 0.0, 0.6667, 0.4905], ["Si", 0.0, 0.1667, 0.4905], ["C", 0.1667, 0.6667, 0.4767], ["C", 0.3333, 0.0, 0.4767], ["C", 0.1667, 0.1667, 0.4767], ["C", 0.3333, 0.5, 0.4767], ["C", 0.5, 0.8333, 0.4767], ["C", 0.5, 0.3333, 0.4767], ["C", 0.6667, 0.6667, 0.4767], ["C", 0.8333, 0.0, 0.4767], ["C", 0.6667, 0.1667, 0.4767], ["C", 0.8333, 0.5, 0.4767], ["C", 0.0, 0.8333, 0.4767], ["C", 0.0, 0.3333, 0.4767], ["Si", 0.1667, 0.6667, 0.4353], ["Si", 0.3333, 0.0, 0.4353], ["Si", 0.1667, 0.1667, 0.4353], ["Si", 0.3333, 0.5, 0.4353], ["Si", 0.5, 0.8333, 0.4353], ["Si", 0.5, 0.3333, 0.4353], ["Si", 0.6667, 0.6667, 0.4353], ["Si", 0.8333, 0.0, 0.4353], ["Si", 0.6667, 0.1667, 0.4353], ["Si", 0.8333, 0.5, 0.4353], ["Si", 0.0, 0.8333, 0.4353], ["Si", 0.0, 0.3333, 0.4353], ["C", 1.0, 0.5, 0.4216], ["C", 0.1667, 0.8333, 0.4216], ["C", 0.0, 0.0, 0.4216], ["C", 0.1667, 0.3333, 0.4216], ["C", 0.3333, 0.6667, 0.4216], ["C", 0.3333, 0.1667, 0.4216], ["C", 0.5, 0.5, 0.4216], ["C", 0.6667, 0.8333, 0.4216], ["C", 0.5, 1.0, 0.4216], ["C", 0.6667, 0.3333, 0.4216], ["C", 0.8333, 0.6667, 0.4216], ["C", 0.8333, 0.1667, 0.4216], ["Si", 1.0, 0.5, 0.3801], ["Si", 0.1667, 0.8333, 0.3801], ["Si", 0.0, 0.0, 0.3801], ["Si", 0.1667, 0.3333, 0.3801], ["Si", 0.3333, 0.6667, 0.3801], ["Si", 0.3333, 0.1667, 0.3801], ["Si", 0.5, 0.5, 0.3801], ["Si", 0.6667, 0.8333, 0.3801], ["Si", 0.5, 1.0, 0.3801], ["Si", 0.6667, 0.3333, 0.3801], ["Si", 0.8333, 0.6667, 0.3801], ["Si", 0.8333, 0.1667, 0.3801], ["C", 0.1667, 0.6667, 0.3663], ["C", 0.3333, 0.0, 0.3663], ["C", 0.1667, 0.1667, 0.3663], ["C", 0.3333, 0.5, 0.3663], ["C", 0.5, 0.8333, 0.3663], ["C", 0.5, 0.3333, 0.3663], ["C", 0.6667, 0.6667, 0.3663], ["C", 0.8333, 0.0, 0.3663], ["C", 0.6667, 0.1667, 0.3663], ["C", 0.8333, 0.5, 0.3663], ["C", 0.0, 0.8333, 0.3663], ["C", 0.0, 0.3333, 0.3663], ["H", 0.1667, 0.6667, 0.3428], ["H", 0.3333, 0.0, 0.3428], ["H", 0.1667, 0.1667, 0.3428], ["H", 0.3333, 0.5, 0.3428], ["H", 0.5, 0.8333, 0.3428], ["H", 0.5, 0.3333, 0.3428], ["H", 0.6667, 0.6667, 0.3428], ["H", 0.8333, 0.0, 0.3428], ["H", 0.6667, 0.1667, 0.3428], ["H", 0.8333, 0.5, 0.3428], ["H", 0.0, 0.8333, 0.3428], ["H", 0.0, 0.3333, 0.3428], ["Si", 0.9997, 0.5038, 0.9971], ["Si", 0.1659, 0.8344, 0.0021], ["Si", 0.0036, 0.0039, 0.9978], ["Si", 0.166, 0.3337, 0.9978], ["Si", 0.3324, 0.6693, 0.997], ["Si", 0.3332, 0.1689, 0.9997], ["Si", 0.4988, 0.5021, 0.9995], ["Si", 0.6648, 0.8334, 0.0017], ["Si", 0.4982, 0.0008, 0.0014], ["Si", 0.6678, 0.337, 0.0034], ["Si", 0.8323, 0.667, 0.0004], ["Si", 0.8295, 0.1635, 1.0], ["C", 0.1667, 0.6663, 0.0125], ["C", 0.3334, 0.0016, 0.0145], ["C", 0.1669, 0.1692, 0.0137], ["C", 0.3323, 0.5029, 0.0122], ["C", 0.4974, 0.833, 0.0139], ["C", 0.499, 0.3357, 0.014], ["C", 0.6659, 0.6677, 0.0135], ["C", 0.8344, 0.0003, 0.0132], ["C", 0.6661, 0.1672, 0.0142], ["C", 0.8361, 0.5032, 0.0148], ["C", 0.9981, 0.8346, 0.0136], ["C", 0.9968, 0.3338, 0.0115], ["Si", 0.1666, 0.6659, 0.0547], ["Si", 0.3333, 0.0004, 0.0556], ["Si", 0.1666, 0.1673, 0.0547], ["Si", 0.3329, 0.5005, 0.0543], ["Si", 0.4987, 0.8325, 0.0553], ["Si", 0.4989, 0.3338, 0.0554], ["Si", 0.6665, 0.6667, 0.0553], ["Si", 0.8345, 0.0005, 0.0551], ["Si", 0.667, 0.1666, 0.0557], ["Si", 0.8349, 0.5011, 0.0556], ["Si", 0.9995, 0.8338, 0.0551], ["Si", 0.9993, 0.3335, 0.0542], ["C", 0.1667, 0.5, 0.0689], ["C", 0.3333, 0.8333, 0.0689], ["C", 0.1667, 1.0, 0.0689], ["C", 0.3333, 0.3333, 0.0689], ["C", 0.5, 0.6667, 0.0689], ["C", 0.5, 0.1667, 0.0689], ["C", 0.6667, 0.5, 0.0689], ["C", 0.8333, 0.8333, 0.0689], ["C", 0.6667, 1.0, 0.0689], ["C", 0.8333, 0.3333, 0.0689], ["C", 0.0, 0.6667, 0.0689], ["C", 0.0, 0.1667, 0.0689], ["Si", 0.1667, 0.5, 0.1104], ["Si", 0.3333, 0.8333, 0.1104], ["Si", 0.1667, 1.0, 0.1104], ["Si", 0.3333, 0.3333, 0.1104], ["Si", 0.5, 0.6667, 0.1104], ["Si", 0.5, 0.1667, 0.1104], ["Si", 0.6667, 0.5, 0.1104], ["Si", 0.8333, 0.8333, 0.1104], ["Si", 0.6667, 1.0, 0.1104], ["Si", 0.8333, 0.3333, 0.1104], ["Si", 0.0, 0.6667, 0.1104], ["Si", 0.0, 0.1667, 0.1104], ["C", 0.1667, 0.6667, 0.1243], ["C", 0.3333, 0.0, 0.1243], ["C", 0.1667, 0.1667, 0.1243], ["C", 0.3333, 0.5, 0.1243], ["C", 0.5, 0.8333, 0.1243], ["C", 0.5, 0.3333, 0.1243], ["C", 0.6667, 0.6667, 0.1243], ["C", 0.8333, 0.0, 0.1243], ["C", 0.6667, 0.1667, 0.1243], ["C", 0.8333, 0.5, 0.1243], ["C", 0.0, 0.8333, 0.1243], ["C", 0.0, 0.3333, 0.1243], ["Si", 0.1667, 0.6667, 0.1657], ["Si", 0.3333, 0.0, 0.1657], ["Si", 0.1667, 0.1667, 0.1657], ["Si", 0.3333, 0.5, 0.1657], ["Si", 0.5, 0.8333, 0.1657], ["Si", 0.5, 0.3333, 0.1657], ["Si", 0.6667, 0.6667, 0.1657], ["Si", 0.8333, 0.0, 0.1657], ["Si", 0.6667, 0.1667, 0.1657], ["Si", 0.8333, 0.5, 0.1657], ["Si", 0.0, 0.8333, 0.1657], ["Si", 0.0, 0.3333, 0.1657], ["C", 1.0, 0.5, 0.1793], ["C", 0.1667, 0.8333, 0.1793], ["C", 0.0, 0.0, 0.1793], ["C", 0.1667, 0.3333, 0.1793], ["C", 0.3333, 0.6667, 0.1793], ["C", 0.3333, 0.1667, 0.1793], ["C", 0.5, 0.5, 0.1793], ["C", 0.6667, 0.8333, 0.1793], ["C", 0.5, 1.0, 0.1793], ["C", 0.6667, 0.3333, 0.1793], ["C", 0.8333, 0.6667, 0.1793], ["C", 0.8333, 0.1667, 0.1793], ["Si", 1.0, 0.5, 0.2209], ["Si", 0.1667, 0.8333, 0.2209], ["Si", 0.0, 0.0, 0.2209], ["Si", 0.1667, 0.3333, 0.2209], ["Si", 0.3333, 0.6667, 0.2209], ["Si", 0.3333, 0.1667, 0.2209], ["Si", 0.5, 0.5, 0.2209], ["Si", 0.6667, 0.8333, 0.2209], ["Si", 0.5, 1.0, 0.2209], ["Si", 0.6667, 0.3333, 0.2209], ["Si", 0.8333, 0.6667, 0.2209], ["Si", 0.8333, 0.1667, 0.2209], ["C", 0.1667, 0.6667, 0.2347], ["C", 0.3333, 0.0, 0.2347], ["C", 0.1667, 0.1667, 0.2347], ["C", 0.3333, 0.5, 0.2347], ["C", 0.5, 0.8333, 0.2347], ["C", 0.5, 0.3333, 0.2347], ["C", 0.6667, 0.6667, 0.2347], ["C", 0.8333, 0.0, 0.2347], ["C", 0.6667, 0.1667, 0.2347], ["C", 0.8333, 0.5, 0.2347], ["C", 0.0, 0.8333, 0.2347], ["C", 0.0, 0.3333, 0.2347], ["H", 0.1667, 0.6667, 0.2582], ["H", 0.3333, 0.0, 0.2582], ["H", 0.1667, 0.1667, 0.2582], ["H", 0.3333, 0.5, 0.2582], ["H", 0.5, 0.8333, 0.2582], ["H", 0.5, 0.3333, 0.2582], ["H", 0.6667, 0.6667, 0.2582], ["H", 0.8333, 0.0, 0.2582], ["H", 0.6667, 0.1667, 0.2582], ["H", 0.8333, 0.5, 0.2582], ["H", 0.0, 0.8333, 0.2582], ["H", 0.0, 0.3333, 0.2582], ["O", 0.6279, 0.4484, 0.784], ["O", 0.6116, 0.9304, 0.9173], ["Si", 0.9385, 0.9006, 0.808], ["Si", 0.4566, 0.4184, 0.7823], ["O", 0.6397, 0.7316, 0.8798], ["Si", 0.6865, 0.1406, 0.8222], ["O", 0.5061, 0.508, 0.9634], ["O", 0.8396, 0.1978, 0.8407], ["O", 0.587, 0.1735, 0.7176], ["O", 0.4614, 0.5675, 0.7728], ["N", 0.682, 0.5497, 0.8427], ["Y", 0.3219, 0.3279, 0.664], ["O", 0.1173, 0.7344, 0.7627], ["O", 0.0037, 0.4953, 0.6362], ["O", 0.6881, 0.8529, 0.639], ["O", 0.157, 0.3327, 0.9627], ["N", 0.8455, 0.1962, 0.6406], ["N", 0.0145, 0.8612, 0.685], ["O", 0.1912, 0.9609, 0.9184], ["Y", 0.3772, 0.7998, 0.8555], ["O", 0.1813, 0.4682, 0.7324], ["N", 0.5724, 0.9839, 0.8398], ["O", 0.1974, 0.8093, 0.8748], ["O", 0.9047, 0.7475, 0.8741], ["O", 0.6419, 0.2723, 0.8232], ["Si", 0.0764, 0.0012, 0.7097], ["O", 0.2208, 0.1652, 0.8515], ["Si", 0.2604, 0.8144, 0.7839], ["Si", 0.7029, 0.4469, 0.8171], ["Y", 0.0143, 0.6564, 0.8472], ["O", 0.3482, 0.7856, 0.7052], ["O", 0.3113, 0.6405, 0.8987], ["O", 0.8588, 0.6963, 0.6378], ["Si", 0.0175, 0.4149, 0.7199], ["Y", 0.4836, 0.8111, 0.6659], ["O", 0.7732, 0.6845, 0.7261], ["O", 0.4614, 0.6765, 0.8303], ["O", 0.1482, 0.833, 0.6358], ["Y", 0.8711, 0.6057, 0.7623], ["Y", 0.4982, 0.6582, 0.9285], ["O", 0.1705, 0.8526, 0.966], ["O", 0.3965, 0.3812, 0.8161], ["Y", 0.2742, 0.1237, 0.8079], ["Y", 0.1731, 0.7196, 0.9271], ["O", 0.326, 0.6693, 0.6364], ["Si", 0.1765, 0.0056, 0.9515], ["Si", 0.0059, 0.3538, 0.6497], ["O", 0.9601, 0.0571, 0.8879], ["N", 0.0233, 0.0087, 0.9604], ["Si", 0.646, 0.9832, 0.9507], ["Y", 0.0624, 0.2386, 0.8416], ["Si", 0.8219, 0.4999, 0.951], ["Y", 0.5021, 0.337, 0.9349], ["Y", 0.0914, 0.2263, 0.7583], ["Y", 0.2731, 0.5532, 0.8016], ["Y", 0.639, 0.1868, 0.6683], ["Y", 0.3996, 0.1936, 0.7258], ["Si", 0.1671, 0.4923, 0.8852], ["O", 0.9655, 0.5349, 0.7219], ["Y", 0.6997, 0.0795, 0.738], ["N", 0.8065, 0.8715, 0.8336], ["Si", 0.8052, 0.8341, 0.7436], ["O", 0.1022, 0.3414, 0.7972], ["O", 0.6525, 0.8414, 0.9649], ["O", 0.1798, 0.1718, 0.6997], ["O", 0.3346, 0.1734, 0.6373], ["N", 0.755, 0.4435, 0.9165], ["O", 0.2007, 0.493, 0.8499], ["O", 0.6795, 0.0131, 0.6898], ["N", 0.9865, 0.52, 0.959], ["O", 0.0631, 0.8736, 0.8235], ["O", 0.6977, 0.0878, 0.7885], ["Si", 0.0125, 0.843, 0.6492], ["O", 0.6801, 0.3549, 0.9674], ["O", 0.377, 0.7644, 0.7728], ["O", 0.5086, 0.5074, 0.6381], ["O", 0.5059, 0.0066, 0.6386], ["O", 0.0409, 0.0744, 0.7987], ["O", 0.517, 0.0023, 0.9651], ["O", 0.5216, 0.6554, 0.6914], ["O", 0.4565, 0.4606, 0.9052], ["O", 0.8741, 0.5247, 0.8075], ["O", 0.2156, 0.7252, 0.8161], ["O", 0.0027, 0.9827, 0.6351], ["Y", 0.1453, 0.7639, 0.7124], ["O", 0.3384, 0.9855, 0.7868], ["Y", 0.86, 0.0261, 0.6685], ["Y", 0.6625, 0.5802, 0.6779], ["N", 0.3339, 0.2702, 0.7643], ["O", 0.9159, 0.27, 0.7388], ["O", 0.801, 0.127, 0.9625], ["O", 0.6747, 0.3565, 0.6382], ["N", 0.3315, 0.1556, 0.9624], ["Y", 0.0081, 0.1878, 0.9304], ["Si", 0.7594, 0.7243, 0.8574], ["Si", 0.8663, 0.39, 0.9043], ["O", 0.8325, 0.2273, 0.905], ["O", 0.1447, 0.3404, 0.8952], ["O", 0.5066, 0.3704, 0.6938], ["O", 0.3344, 0.6817, 0.9605], ["N", 0.8506, 0.8018, 0.7778], ["N", 0.1455, 0.3344, 0.6385], ["Y", 0.4572, 0.4969, 0.8587], ["O", 0.8176, 0.6424, 0.9642], ["Y", 0.6203, 0.8419, 0.8006], ["O", 0.6558, 0.8476, 0.7481], ["Y", 0.7444, 0.0031, 0.8751], ["Y", 0.4201, 0.6598, 0.7318], ["Y", 0.1003, 0.9668, 0.8764], ["N", 0.0235, 0.5194, 0.8904], ["N", 0.9316, 0.9961, 0.7274], ["O", 0.1951, 0.9776, 0.7284], ["O", 0.9996, 0.3606, 0.6857]]}, "structure_after_r2scan": {"lattice_angstrom": [[9.228, 5.328, 0.0], [-9.228, 5.328, 0.0], [0.0, 0.0, 45.601]], "sites_fractional": [["Si", 0.0018, 0.5019, 0.6002], ["Si", 0.168, 0.833, 0.5994], ["Si", 0.0032, 0.0011, 0.5985], ["Si", 0.1641, 0.3334, 0.6011], ["Si", 0.3328, 0.6652, 0.6014], ["Si", 0.335, 0.1675, 0.6017], ["Si", 0.5008, 0.5003, 0.6019], ["Si", 0.6712, 0.8365, 0.6024], ["Si", 0.5007, 0.0003, 0.6024], ["Si", 0.6675, 0.3382, 0.6027], ["Si", 0.8355, 0.6686, 0.6], ["Si", 0.8335, 0.1716, 0.6019], ["C", 0.1676, 0.6673, 0.5869], ["C", 0.3349, 0.0002, 0.5878], ["C", 0.1685, 0.1681, 0.5871], ["C", 0.334, 0.4994, 0.5876], ["C", 0.5028, 0.8345, 0.5883], ["C", 0.5013, 0.3348, 0.5876], ["C", 0.6683, 0.6685, 0.5883], ["C", 0.8354, 0.0035, 0.588], ["C", 0.6659, 0.1688, 0.5884], ["C", 0.8347, 0.5024, 0.5877], ["C", 0.001, 0.8335, 0.5858], ["C", 0.9991, 0.3348, 0.5863], ["Si", 0.1668, 0.6665, 0.5456], ["Si", 0.3341, 0.0002, 0.5461], ["Si", 0.1674, 0.1674, 0.5457], ["Si", 0.3334, 0.4995, 0.5462], ["Si", 0.5008, 0.8336, 0.5464], ["Si", 0.5001, 0.3334, 0.5463], ["Si", 0.6665, 0.6668, 0.5462], ["Si", 0.8332, 0.0009, 0.546], ["Si", 0.6663, 0.1671, 0.5465], ["Si", 0.8332, 0.5, 0.5459], ["Si", 0.0, 0.8329, 0.545], ["Si", 0.9997, 0.3333, 0.5456], ["C", 0.1667, 0.5, 0.5321], ["C", 0.3333, 0.8333, 0.5321], ["C", 0.1667, 1.0, 0.5321], ["C", 0.3333, 0.3333, 0.5321], ["C", 0.5, 0.6667, 0.5321], ["C", 0.5, 0.1667, 0.5321], ["C", 0.6667, 0.5, 0.5321], ["C", 0.8333, 0.8333, 0.5321], ["C", 0.6667, 1.0, 0.5321], ["C", 0.8333, 0.3333, 0.5321], ["C", 0.0, 0.6667, 0.5321], ["C", 0.0, 0.1667, 0.5321], ["Si", 0.1667, 0.5, 0.4905], ["Si", 0.3333, 0.8333, 0.4905], ["Si", 0.1667, 1.0, 0.4905], ["Si", 0.3333, 0.3333, 0.4905], ["Si", 0.5, 0.6667, 0.4905], ["Si", 0.5, 0.1667, 0.4905], ["Si", 0.6667, 0.5, 0.4905], ["Si", 0.8333, 0.8333, 0.4905], ["Si", 0.6667, 1.0, 0.4905], ["Si", 0.8333, 0.3333, 0.4905], ["Si", 0.0, 0.6667, 0.4905], ["Si", 0.0, 0.1667, 0.4905], ["C", 0.1667, 0.6667, 0.4767], ["C", 0.3333, 0.0, 0.4767], ["C", 0.1667, 0.1667, 0.4767], ["C", 0.3333, 0.5, 0.4767], ["C", 0.5, 0.8333, 0.4767], ["C", 0.5, 0.3333, 0.4767], ["C", 0.6667, 0.6667, 0.4767], ["C", 0.8333, 0.0, 0.4767], ["C", 0.6667, 0.1667, 0.4767], ["C", 0.8333, 0.5, 0.4767], ["C", 0.0, 0.8333, 0.4767], ["C", 0.0, 0.3333, 0.4767], ["Si", 0.1667, 0.6667, 0.4353], ["Si", 0.3333, 0.0, 0.4353], ["Si", 0.1667, 0.1667, 0.4353], ["Si", 0.3333, 0.5, 0.4353], ["Si", 0.5, 0.8333, 0.4353], ["Si", 0.5, 0.3333, 0.4353], ["Si", 0.6667, 0.6667, 0.4353], ["Si", 0.8333, 0.0, 0.4353], ["Si", 0.6667, 0.1667, 0.4353], ["Si", 0.8333, 0.5, 0.4353], ["Si", 0.0, 0.8333, 0.4353], ["Si", 0.0, 0.3333, 0.4353], ["C", 1.0, 0.5, 0.4216], ["C", 0.1667, 0.8333, 0.4216], ["C", 0.0, 0.0, 0.4216], ["C", 0.1667, 0.3333, 0.4216], ["C", 0.3333, 0.6667, 0.4216], ["C", 0.3333, 0.1667, 0.4216], ["C", 0.5, 0.5, 0.4216], ["C", 0.6667, 0.8333, 0.4216], ["C", 0.5, 1.0, 0.4216], ["C", 0.6667, 0.3333, 0.4216], ["C", 0.8333, 0.6667, 0.4216], ["C", 0.8333, 0.1667, 0.4216], ["Si", 1.0, 0.5, 0.3801], ["Si", 0.1667, 0.8333, 0.3801], ["Si", 0.0, 0.0, 0.3801], ["Si", 0.1667, 0.3333, 0.3801], ["Si", 0.3333, 0.6667, 0.3801], ["Si", 0.3333, 0.1667, 0.3801], ["Si", 0.5, 0.5, 0.3801], ["Si", 0.6667, 0.8333, 0.3801], ["Si", 0.5, 1.0, 0.3801], ["Si", 0.6667, 0.3333, 0.3801], ["Si", 0.8333, 0.6667, 0.3801], ["Si", 0.8333, 0.1667, 0.3801], ["C", 0.1667, 0.6667, 0.3663], ["C", 0.3333, 0.0, 0.3663], ["C", 0.1667, 0.1667, 0.3663], ["C", 0.3333, 0.5, 0.3663], ["C", 0.5, 0.8333, 0.3663], ["C", 0.5, 0.3333, 0.3663], ["C", 0.6667, 0.6667, 0.3663], ["C", 0.8333, 0.0, 0.3663], ["C", 0.6667, 0.1667, 0.3663], ["C", 0.8333, 0.5, 0.3663], ["C", 0.0, 0.8333, 0.3663], ["C", 0.0, 0.3333, 0.3663], ["H", 0.1667, 0.6667, 0.3428], ["H", 0.3333, 0.0, 0.3428], ["H", 0.1667, 0.1667, 0.3428], ["H", 0.3333, 0.5, 0.3428], ["H", 0.5, 0.8333, 0.3428], ["H", 0.5, 0.3333, 0.3428], ["H", 0.6667, 0.6667, 0.3428], ["H", 0.8333, 0.0, 0.3428], ["H", 0.6667, 0.1667, 0.3428], ["H", 0.8333, 0.5, 0.3428], ["H", 0.0, 0.8333, 0.3428], ["H", 0.0, 0.3333, 0.3428], ["Si", 0.998, 0.5006, 0.9974], ["Si", 0.165, 0.8312, 0.0022], ["Si", 0.0025, 0.0001, 0.9977], ["Si", 0.1642, 0.3307, 0.9974], ["Si", 0.3316, 0.6662, 0.9972], ["Si", 0.3314, 0.1648, 0.9997], ["Si", 0.4979, 0.4985, 0.9995], ["Si", 0.6639, 0.8302, 0.0018], ["Si", 0.4979, 0.9979, 0.0012], ["Si", 0.6666, 0.3339, 0.0036], ["Si", 0.8309, 0.6637, 0.0003], ["Si", 0.8284, 0.1599, 0.9997], ["C", 0.1659, 0.6638, 0.0126], ["C", 0.3329, 0.9984, 0.0144], ["C", 0.1657, 0.1669, 0.0136], ["C", 0.3311, 0.4996, 0.012], ["C", 0.4969, 0.8306, 0.014], ["C", 0.4978, 0.3323, 0.014], ["C", 0.665, 0.6649, 0.0135], ["C", 0.8335, 0.9974, 0.0132], ["C", 0.6654, 0.1646, 0.0141], ["C", 0.8346, 0.5005, 0.015], ["C", 0.9972, 0.8313, 0.0136], ["C", 0.9958, 0.3309, 0.0114], ["Si", 0.1665, 0.6654, 0.0547], ["Si", 0.3334, 0.9998, 0.0555], ["Si", 0.1664, 0.1669, 0.0546], ["Si", 0.3326, 0.4999, 0.0542], ["Si", 0.4984, 0.832, 0.0553], ["Si", 0.4985, 0.3331, 0.0554], ["Si", 0.6663, 0.6662, 0.0552], ["Si", 0.8344, 1.0, 0.055], ["Si", 0.6668, 0.1661, 0.0556], ["Si", 0.8346, 0.5007, 0.0556], ["Si", 0.9991, 0.8331, 0.055], ["Si", 0.9989, 0.3327, 0.0541], ["C", 0.1667, 0.5, 0.0689], ["C", 0.3333, 0.8333, 0.0689], ["C", 0.1667, 1.0, 0.0689], ["C", 0.3333, 0.3333, 0.0689], ["C", 0.5, 0.6667, 0.0689], ["C", 0.5, 0.1667, 0.0689], ["C", 0.6667, 0.5, 0.0689], ["C", 0.8333, 0.8333, 0.0689], ["C", 0.6667, 1.0, 0.0689], ["C", 0.8333, 0.3333, 0.0689], ["C", 0.0, 0.6667, 0.0689], ["C", 0.0, 0.1667, 0.0689], ["Si", 0.1667, 0.5, 0.1104], ["Si", 0.3333, 0.8333, 0.1104], ["Si", 0.1667, 1.0, 0.1104], ["Si", 0.3333, 0.3333, 0.1104], ["Si", 0.5, 0.6667, 0.1104], ["Si", 0.5, 0.1667, 0.1104], ["Si", 0.6667, 0.5, 0.1104], ["Si", 0.8333, 0.8333, 0.1104], ["Si", 0.6667, 1.0, 0.1104], ["Si", 0.8333, 0.3333, 0.1104], ["Si", 0.0, 0.6667, 0.1104], ["Si", 0.0, 0.1667, 0.1104], ["C", 0.1667, 0.6667, 0.1243], ["C", 0.3333, 0.0, 0.1243], ["C", 0.1667, 0.1667, 0.1243], ["C", 0.3333, 0.5, 0.1243], ["C", 0.5, 0.8333, 0.1243], ["C", 0.5, 0.3333, 0.1243], ["C", 0.6667, 0.6667, 0.1243], ["C", 0.8333, 0.0, 0.1243], ["C", 0.6667, 0.1667, 0.1243], ["C", 0.8333, 0.5, 0.1243], ["C", 0.0, 0.8333, 0.1243], ["C", 0.0, 0.3333, 0.1243], ["Si", 0.1667, 0.6667, 0.1657], ["Si", 0.3333, 0.0, 0.1657], ["Si", 0.1667, 0.1667, 0.1657], ["Si", 0.3333, 0.5, 0.1657], ["Si", 0.5, 0.8333, 0.1657], ["Si", 0.5, 0.3333, 0.1657], ["Si", 0.6667, 0.6667, 0.1657], ["Si", 0.8333, 0.0, 0.1657], ["Si", 0.6667, 0.1667, 0.1657], ["Si", 0.8333, 0.5, 0.1657], ["Si", 0.0, 0.8333, 0.1657], ["Si", 0.0, 0.3333, 0.1657], ["C", 1.0, 0.5, 0.1793], ["C", 0.1667, 0.8333, 0.1793], ["C", 0.0, 0.0, 0.1793], ["C", 0.1667, 0.3333, 0.1793], ["C", 0.3333, 0.6667, 0.1793], ["C", 0.3333, 0.1667, 0.1793], ["C", 0.5, 0.5, 0.1793], ["C", 0.6667, 0.8333, 0.1793], ["C", 0.5, 1.0, 0.1793], ["C", 0.6667, 0.3333, 0.1793], ["C", 0.8333, 0.6667, 0.1793], ["C", 0.8333, 0.1667, 0.1793], ["Si", 1.0, 0.5, 0.2209], ["Si", 0.1667, 0.8333, 0.2209], ["Si", 0.0, 0.0, 0.2209], ["Si", 0.1667, 0.3333, 0.2209], ["Si", 0.3333, 0.6667, 0.2209], ["Si", 0.3333, 0.1667, 0.2209], ["Si", 0.5, 0.5, 0.2209], ["Si", 0.6667, 0.8333, 0.2209], ["Si", 0.5, 1.0, 0.2209], ["Si", 0.6667, 0.3333, 0.2209], ["Si", 0.8333, 0.6667, 0.2209], ["Si", 0.8333, 0.1667, 0.2209], ["C", 0.1667, 0.6667, 0.2347], ["C", 0.3333, 0.0, 0.2347], ["C", 0.1667, 0.1667, 0.2347], ["C", 0.3333, 0.5, 0.2347], ["C", 0.5, 0.8333, 0.2347], ["C", 0.5, 0.3333, 0.2347], ["C", 0.6667, 0.6667, 0.2347], ["C", 0.8333, 0.0, 0.2347], ["C", 0.6667, 0.1667, 0.2347], ["C", 0.8333, 0.5, 0.2347], ["C", 0.0, 0.8333, 0.2347], ["C", 0.0, 0.3333, 0.2347], ["H", 0.1667, 0.6667, 0.2582], ["H", 0.3333, 0.0, 0.2582], ["H", 0.1667, 0.1667, 0.2582], ["H", 0.3333, 0.5, 0.2582], ["H", 0.5, 0.8333, 0.2582], ["H", 0.5, 0.3333, 0.2582], ["H", 0.6667, 0.6667, 0.2582], ["H", 0.8333, 0.0, 0.2582], ["H", 0.6667, 0.1667, 0.2582], ["H", 0.8333, 0.5, 0.2582], ["H", 0.0, 0.8333, 0.2582], ["H", 0.0, 0.3333, 0.2582], ["O", 0.6223, 0.4288, 0.7846], ["O", 0.6121, 0.9211, 0.917], ["Si", 0.9331, 0.8812, 0.8082], ["Si", 0.4519, 0.4025, 0.7828], ["O", 0.6383, 0.7118, 0.8803], ["Si", 0.685, 0.1198, 0.8219], ["O", 0.5044, 0.5001, 0.9635], ["O", 0.837, 0.1755, 0.8406], ["O", 0.5806, 0.156, 0.7179], ["O", 0.4611, 0.5544, 0.7738], ["N", 0.6741, 0.5261, 0.8433], ["Y", 0.3192, 0.321, 0.6642], ["O", 0.1156, 0.7222, 0.7626], ["O", 0.0029, 0.4895, 0.6366], ["O", 0.687, 0.8484, 0.6389], ["O", 0.1528, 0.328, 0.9622], ["N", 0.8436, 0.1908, 0.6403], ["N", 0.0089, 0.8484, 0.685], ["O", 0.1892, 0.9551, 0.9181], ["Y", 0.3743, 0.7833, 0.8557], ["O", 0.177, 0.4514, 0.7324], ["N", 0.5697, 0.9634, 0.8394], ["O", 0.196, 0.7949, 0.875], ["O", 0.9023, 0.7258, 0.8738], ["O", 0.6436, 0.2537, 0.8231], ["Si", 0.0713, 0.9874, 0.7096], ["O", 0.2183, 0.1471, 0.8514], ["Si", 0.2595, 0.801, 0.7837], ["Si", 0.6991, 0.4272, 0.8174], ["Y", 0.0163, 0.6384, 0.8472], ["O", 0.346, 0.7708, 0.7057], ["O", 0.3099, 0.6242, 0.8984], ["O", 0.8564, 0.6897, 0.6374], ["Si", 0.0135, 0.3995, 0.72], ["Y", 0.4842, 0.8017, 0.6663], ["O", 0.7706, 0.6684, 0.726], ["O", 0.4541, 0.6547, 0.8312], ["O", 0.1461, 0.8277, 0.6357], ["Y", 0.8678, 0.5903, 0.7624], ["Y", 0.4966, 0.6462, 0.9286], ["O", 0.1687, 0.8465, 0.9659], ["O", 0.3894, 0.3635, 0.8164], ["Y", 0.2663, 0.1054, 0.8074], ["Y", 0.1727, 0.7066, 0.9283], ["O", 0.3277, 0.6655, 0.6364], ["Si", 0.1742, 0.9982, 0.9512], ["Si", 0.004, 0.3466, 0.6496], ["O", 0.9596, 0.044, 0.8876], ["N", 0.0213, 0.0021, 0.9603], ["Si", 0.6455, 0.9762, 0.9504], ["Y", 0.0612, 0.2244, 0.8422], ["Si", 0.8203, 0.4948, 0.9511], ["Y", 0.4999, 0.3258, 0.9354], ["Y", 0.0844, 0.209, 0.7585], ["Y", 0.2678, 0.5376, 0.8016], ["Y", 0.6363, 0.1796, 0.6683], ["Y", 0.3961, 0.1803, 0.7253], ["Si", 0.1626, 0.4797, 0.885], ["O", 0.9634, 0.5208, 0.722], ["Y", 0.6941, 0.0618, 0.7379], ["N", 0.8013, 0.848, 0.8341], ["Si", 0.8011, 0.8173, 0.7436], ["O", 0.0992, 0.3244, 0.7975], ["O", 0.6508, 0.8349, 0.965], ["O", 0.1736, 0.1575, 0.6991], ["O", 0.3318, 0.1691, 0.6371], ["N", 0.753, 0.4345, 0.9168], ["O", 0.181, 0.4848, 0.8492], ["O", 0.6791, 0.0035, 0.6897], ["N", 0.9848, 0.5156, 0.9593], ["O", 0.0585, 0.8544, 0.8233], ["O", 0.6973, 0.0662, 0.7884], ["Si", 0.0097, 0.8354, 0.6491], ["O", 0.6788, 0.3506, 0.9677], ["O", 0.3742, 0.7482, 0.7727], ["O", 0.5052, 0.5002, 0.6379], ["O", 0.5047, 0.0001, 0.6388], ["O", 0.0341, 0.0555, 0.799], ["O", 0.5177, 0.9971, 0.9647], ["O", 0.5165, 0.638, 0.6911], ["O", 0.4522, 0.4467, 0.9059], ["O", 0.8705, 0.5093, 0.8077], ["O", 0.2149, 0.7135, 0.8159], ["O", 0.0014, 0.9765, 0.6352], ["Y", 0.1431, 0.7505, 0.7125], ["O", 0.3375, 0.9724, 0.7863], ["Y", 0.8607, 0.0222, 0.6678], ["Y", 0.6613, 0.5669, 0.6766], ["N", 0.3292, 0.2574, 0.764], ["O", 0.9104, 0.255, 0.7388], ["O", 0.8003, 0.1201, 0.9623], ["O", 0.6732, 0.351, 0.6384], ["N", 0.3284, 0.148, 0.9624], ["Y", 0.0088, 0.1783, 0.9299], ["Si", 0.7556, 0.7015, 0.8576], ["Si", 0.8632, 0.3781, 0.9055], ["O", 0.8315, 0.2161, 0.9051], ["O", 0.1457, 0.327, 0.893], ["O", 0.5073, 0.354, 0.6926], ["O", 0.3324, 0.6755, 0.9606], ["N", 0.8443, 0.7839, 0.7779], ["N", 0.144, 0.3279, 0.6385], ["Y", 0.4526, 0.4777, 0.8593], ["O", 0.8157, 0.6376, 0.9641], ["Y", 0.6154, 0.8182, 0.8004], ["O", 0.6509, 0.8292, 0.7476], ["Y", 0.7424, 0.9814, 0.8746], ["Y", 0.4169, 0.6425, 0.7317], ["Y", 0.0953, 0.9483, 0.8761], ["N", 0.0224, 0.5076, 0.8926], ["N", 0.9278, 0.9807, 0.728], ["O", 0.192, 0.9648, 0.728], ["O", 0.9944, 0.3458, 0.6857]]}, "definitions": "The barrier for holes is the channel's valence edge less the insulator's, and that for electrons is the insulator's conduction edge less the channel's. By our own rule, the glass's valence edge passes over one filled level for every 20 anions, which in oxides usually puts it 0.2 to 0.7 eV under the highest, and with nitrogen can put it further. Its conduction edge passes over up to as many empty levels that are spread over fewer than ten atoms.", "run_times": ["r²SCAN and HSE06 on the channel's crystal (8 atoms): 8 s on 16 vCPUs (Intel Xeon).", "melt, quench and vibrations of the glass with PET-MAD, 6 runs (107 atoms): 1,632 to 2,508 s each on 4 vCPUs (AMD EPYC).", "r²SCAN relaxation of the glass in the DFT code, 6 runs (107 atoms): 101 to 307 s each on 16 vCPUs (AMD EPYC, Intel Xeon).", "levels of the glass in the DFT code, once with HSE06 and twice with dielectric-dependent PBE0, 6 runs (107 atoms): 181 to 461 s each on 16 vCPUs (AMD EPYC, Intel Xeon).", "melt and quench of the insulator on the channel with PET-MAD, 10 runs (281 atoms): 1,162 to 1,492 s each on 16 vCPUs (AMD EPYC).", "r²SCAN relaxation of the stack in the DFT code, 10 runs (377 atoms): 168 to 832 s each on 16 vCPUs (AMD EPYC, Intel Xeon)."]}